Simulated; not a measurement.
{"formula": "Ag2Au2Bi", "space_group": "C2/m", "property": "relaxed structure and formation energy", "method": {"name": "r²SCAN", "program": "dft", "known_error": "On compounds other than oxides and halides in our tests, it missed measured formation enthalpies by 0.06 eV per atom and volumes by 1.6% on average. Its competing phases and elements may have used any of our builds. Put on one zero, their energies agreed within 0.13 meV per atom in nine of ten, but about one magnetic run in fifty ended in another state."}, "notes": ["A learned potential took the relaxation's first steps, and DFT finished it. No distortion of lower symmetry was looked for, except any that an order of spins or orbitals brings, so the crystal may be unstable against one.", "The values with spin–orbit coupling rest on a further run, with no atom moved. All the others leave it out. In our tests on four compounds of Pb, formation energies lay 0.12 eV per atom below measured enthalpies on average without the coupling, and 0.03 below with it.", "The hull is built from a list of measured and predicted phases of these elements, in the same method. Most of those were relaxed by a learned potential and then loosely by DFT, which in a few left the potential's cell as it was.", "In our tests the cohesive energies of 22 transition metals missed by 0.4 eV per atom on average, and a compound carries its elements' errors in proportion.", "Without spin–orbit coupling, which lowers free atoms of Tl, Pb, Bi and Po, the cohesive energy is too high.", "The states at the Fermi level are averaged over about 0.1 eV.", "The formation energy is relative to fcc Ag, fcc Au and rhombohedral Bi.", "Our list of phases has no other structure of this formula, so none was compared."], "structure": {"cell": {"a": 9.596, "b": 4.247, "c": 6.74, "beta": 133.8}, "sites": [["Ag", "4i", 0.1918, 0, 0.5983], ["Au", "4i", 0.4081, 0, 0.2172], ["Bi", "2a", 0, 0, 0]], "relaxed_in": "r²SCAN", "before_relaxation": {"source": "a calculated one from the Alexandria database", "space_group": "C2/m", "cell": {"a": 9.467, "b": 4.362, "c": 6.664, "beta": 132.16}, "sites": [["Ag", "4i", 0.1961, 0, 0.6038], ["Au", "4i", 0.412, 0, 0.2215], ["Bi", "2a", 0, 0, 0]]}}, "values": {"formation_energy_eV_per_atom": 0.042, "energy_above_hull_meV_per_atom": 105, "cohesive_energy_eV_per_atom": 2.93, "band_gap_eV": 0.0, "states_at_fermi_level_per_eV_per_atom": 0.25, "unenhanced_sommerfeld_coefficient_mJ_per_K2_per_mol_of_atoms": 0.58, "density_g_per_cm3": 13.71, "volume_Å3_per_atom": 19.82, "magnetic_order": "none", "formation_energy_with_spin_orbit_eV_per_atom": 0.075, "band_gap_with_spin_orbit_eV": 0.0, "states_at_fermi_level_with_spin_orbit_per_eV_per_atom": 0.24, "dimensions_of_bonding": 3, "is_polar": false, "nearest_neighbours_Å": {"Au–Au": 2.89, "Ag–Ag": 2.93, "Au–Bi": 3.04}, "neighbours": {"Ag": "3 Ag (1 at 2.93 and 2 at 3.09 Å), 6 Au at 2.94 to 3.12 Å and 3 Bi (1 at 3.06 and 2 at 3.08 Å) [cuboctahedron]", "Au": "3 Au (1 at 2.89 and 2 at 3.16 Å), 6 Ag at 2.94 to 3.12 Å and 3 Bi (2 at 3.04 and 1 at 3.09 Å) [cuboctahedron]", "Bi": "6 Au (4 at 3.04 and 2 at 3.09 Å) and 6 Ag (2 at 3.06 and 4 at 3.08 Å) [cuboctahedron]"}, "lowest_mixture_of_other_formulas": [{"formula": "AgAu", "space_group": "P4/mmm", "share_of_atoms": 0.8, "formation_energy_eV_per_atom": -0.079, "structure_is_by_analogy": true}, {"formula": "Bi", "share_of_atoms": 0.2}], "energy_above_that_mixture_meV_per_atom": 105}, "notes_on_the_results": {"notes": ["No lower state came from starting with parallel or opposed spins."]}, "run_times": {"relaxation_and_ground_state": ["The learned potential PET-MAD, first guess at the structure, which DFT may not use (5 atoms): 19 s on 4 vCPUs (AMD EPYC).", "r²SCAN single point, 7 runs (5 atoms): from 11 s (320 k-points, light settings) to 45 s (900 k-points) on 4 vCPUs (Intel Xeon), summing to 2.6 min.", "r²SCAN single point, 4 runs (10 atoms, spin-polarised, light settings): from 13 s (180 k-points) to 19 s (160 k-points) on 16 vCPUs (Intel Xeon), summing to 61 s.", "r²SCAN relaxation, 3 runs (5 atoms): from 10 s (384 k-points, 6 steps) to 19 s (420 k-points, 8 steps) on 16 vCPUs (Intel Xeon), summing to 47 s.", "r²SCAN single point with band energies (5 atoms, 486 k-points, bands at 641 k-points): 21 s on 16 vCPUs (Intel Xeon).", "r²SCAN single point with density of states (5 atoms, 240 k-points, 1,920-point k-mesh for the density of states): 12 s on 16 vCPUs (Intel Xeon).", "r²SCAN+SOC single point with density of states (5 atoms, 240 k-points, 1,920-point k-mesh for the density of states): 33 s on 16 vCPUs (Intel Xeon).", "Together these used 58 vCPU-minutes."]}}